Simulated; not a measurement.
{"formula": "AcNiRuO6", "space_group": "P312", "property": "orbital make-up of the electronic states", "method": {"name": "r²SCAN+U (U = 2.4 eV on Ni), with Löwdin's projections of the states", "program": "our DFT code", "known_error": "In our tests on eleven compounds of Cr to Ni, VASP's U, which acts on other orbitals than our DFT code's, gave the d states 1 to 9 points more of the valence edge, in one made the lowest empty state another band's, and moved the d states' centre up by up to 0.4 eV and the anion's p down by up to 0.6 in the five where those were compared, while another choice of orbitals often changes a share by 10 to 60% of itself."}, "notes": ["Our DFT code projects the states on free atoms' orbitals, made orthogonal by Löwdin's method, and our own script averages over energy, so counts and shares are approximate.", "A shell's centre is the mean energy of the middle 80% of its filled states, over all its element's atoms, and its marks are the means around their 10% and 90% points. Its count includes its share of the bonds, so a formally empty shell has one too.", "What a shell has below the lowest energy that is counted, as in the 2s bands of N, O and F, is left out, so its count can be short.", "Energies are from the valence-band top, and states are counted down to −12 eV. A shell may have gaps between its marks, so its centre is a mean and needn't be a level. Weight in a distant band can pull a mark far out, and the centre too.", "The U lowers the filled states of the shell that it acts on and raises the empty ones, so these figures depend on its size.", "The shares of the highest filled and the lowest empty state are means over any states that are degenerate with them. Those within 0.3 eV can differ, since a flatter band nearby can outweigh that state.", "The rest of the states lies in shells that aren't named, such as most elements' outer s, or in no orbital, as between the atoms. Most metals' empty p shells aren't projected on, so their neighbours' counts and shares take in part of that weight.", "The d shell of Ac is wide enough to take in part of the neighbours' states, so its weight in the filled states can be too high.", "The f shell of Ac is empty in the free atom, so its count is mixed in from other states, and its weight in the filled states depends much on the projection.", "The values leave out spin–orbit coupling.", "The remaining notes are on the crystal's structure and ground state.", "The magnetic orders were compared without spin–orbit coupling, which is strong on Ru, and can change which is lowest.", "r²SCAN+U can choose the wrong magnetic order, or give one to a crystal that really has none."], "caution": "The crystal's structure or ground state is in some doubt; see the notes after the results.", "values": {"filled_shells": {"Ni 3d": {"electrons_per_atom": 7.9, "centre_eV": -4.2, "lower_mark_eV": -5.9, "upper_mark_eV": -1.8}, "Ac 6d": {"electrons_per_atom": 0.9, "centre_eV": -3.57, "lower_mark_eV": -6.1, "upper_mark_eV": -1.2}, "Ac 5f": {"electrons_per_atom": 0.4, "centre_eV": -2.9, "lower_mark_eV": -5.6, "upper_mark_eV": -0.9}, "Ru 4d": {"electrons_per_atom": 5.5, "centre_eV": -4.11, "lower_mark_eV": -6.3, "upper_mark_eV": -0.3}, "O 2p": {"electrons_per_atom": 4.7, "centre_eV": -3.11, "lower_mark_eV": -5.9, "upper_mark_eV": -1.0}}, "shares_within_0.3_eV_of_the_valence_band_top_percent": {"O 2p": 55, "Ru 4d": 36, "Ni 3d": 4, "Ac 6d": 1, "Ac 5f": 1, "the rest": 4}, "shares_within_0.3_eV_of_the_conduction_band_bottom_percent": {"O 2p": 37, "Ni 3d": 30, "Ru 4d": 26, "Ac 6d": 2, "Ac 5f": 1, "the rest": 4}, "shares_of_the_highest_filled_state_percent": {"O 2p": 60, "Ru 4d": 35, "Ac 5f": 1, "Ac 6d": 1, "the rest": 2}, "shares_of_the_lowest_empty_state_percent": {"O 2p": 39, "Ni 3d": 31, "Ru 4d": 23, "Ac 6d": 3, "Ac 5f": 1, "the rest": 4}}, "structure": {"cell": {"a": 5.047, "c": 5.38}, "sites": [["Ni", "1a", 0, 0, 0], ["Ac", "1d", "1/3", "2/3", 0.5], ["Ru", "1e", "2/3", "1/3", 0], ["O", "6l", 0.3227, 0.0378, 0.8028]], "relaxed_in": "r²SCAN+U (U = 2.4 eV on Ni)", "starting_structure": "a calculated one from the Alexandria database"}, "ground_state": {"method": "r²SCAN+U", "program": "our DFT code", "energy_above_hull_meV_per_atom": 23, "magnetic_order": "antiferromagnetic"}, "notes_on_the_results": {"notes": ["The remaining notes are on the crystal's structure and ground state.", "The crystal has moments on Ru, which has no U, and in our tests on such compounds the gap in r²SCAN+U was typically a third of HSE06's."]}, "run_times": {"this_property": ["Our DFT code, r²SCAN+U single point with density of states (18 atoms, 108 k-points, 1,014-point k-mesh for the density of states, spin-polarised): 55 s on 16 vCPUs (Intel Xeon)."]}}